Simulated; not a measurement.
{"formula": "KCl", "space_group": "Fm-3m", "property": "relaxed structure and ground state", "method": {"name": "vdW-DF2", "program": "VASP 6.6.1", "in_general": "The crystal is relaxed with density functional theory in VASP, a plane-wave PAW code, using vdW-DF2, a nonlocal van der Waals functional, with spin. DFT starts from a learned potential's guess (PET-MAD or PET-OMat) where that lies near the starting structure, and from the starting structure too where the guess goes far. A few collinear magnetic orders are tried wherever a moment survives, and the relaxation keeps the starting symmetry unless such an order lowers it. All this is at 0 K, for perfectly ordered crystals, without zero-point energy, spin–orbit coupling or a Hubbard U. VASP gives the energies, forces and stresses, and our own optimiser moves the atoms and the cell, with the stress corrected for the finite cutoff."}, "structure": {"cell": {"a": 6.346}, "sites": [["K", "4a", 0, 0, 0], ["Cl", "4b", 0.5, 0.5, 0.5]], "relaxed_in": "vdW-DF2", "starting_structure": "a measured one from the Crystallography Open Database", "before_relaxation": {"space_group": "Fm-3m", "cell": {"a": 6.288}, "sites": [["K", "4a", 0, 0, 0], ["Cl", "4b", 0.5, 0.5, 0.5]]}}, "values": {"volume_Å3_per_atom": 31.95, "density_g_per_cm3": 1.94, "formation_energy_eV_per_atom": -2.279, "band_gap_eV": 4.78, "least_direct_gap_eV": 4.78, "magnetic_order": "none"}, "measured": ["Measured at 298 K: a = 6.288 Å (Walker et al., American Mineralogist 89, 204, 2004; COD 9003112). The relaxed volume is 2.8% larger."], "notes_on_the_results": {"notes": ["Relaxed KCl: space group Fm-3m, 2 atoms in the primitive cell, 31.95 Å³ per atom, 1.94 g/cm³", "Neighbours: K has 6 Cl at 3.17 Å [KCl₆ octahedron]. Cl has 6 K at 3.17 Å.", "Formation energy: −2.279 eV per atom, from bcc K (space group Im-3m) and Cl₂ molecules.", "Magnetism: no moments survive from a start with parallel spins.", "Band gap (vdW-DF2): 4.78 eV, direct, at Γ."]}, "run_times": {"this_calculation": ["VASP, vdW-DF2 single point, 2 runs (2 atoms): 12 s (4×4×4 k-mesh, spin-polarised, light settings) and 20 s (7×7×7 k-mesh) on 16 vCPUs (AMD EPYC).", "The learned potential PET-OMat, finite-difference Hessian to precondition DFT's relaxation (2 atoms): 12 s on 4 vCPUs (AMD EPYC).", "VASP, vdW-DF2 relaxation (2 atoms, 4×4×4 k-mesh, 4 steps): 35 s on 16 vCPUs (AMD EPYC).", "VASP, vdW-DF2 single point with band energies (2 atoms, 5×5×5 k-mesh, bands at 49 k-points): 29 s on 16 vCPUs (Intel Xeon).", "Together these used 26 vCPU-minutes."]}}